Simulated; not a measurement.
{"formula": "KPI4", "space_group": "C2", "property": "band gap", "method": {"name": "HSE06, without phonons or spin–orbit coupling, but for the values that name the coupling", "program": "dft", "known_error": "In our tests on 150 semiconductors to which it gave 1 to 4 eV, HSE06 missed the measured gap by 0.3 eV on average, and was up to about 1 eV too narrow in ionic ones."}, "notes": ["The change that spin–orbit coupling makes to the gap is from HSE06 made self-consistent with it.", "In our tests on 16 gaps under 4 eV, HSE06 with the coupling was 0.2 eV narrower than measured on average, and it can be 1 eV narrower in an ionic crystal.", "Coordinates of k are in the reciprocal axes of the conventional cell."], "values": {"band_gap_eV": 2.52, "gap_type": "direct", "valence_top_at": "zone-boundary point k = (1, 0, 0)", "conduction_bottom_at": "zone-boundary point k = (1, 0, 0)", "least_direct_gap_eV": 2.52, "band_gap_with_spin_orbit_eV": 2.36, "least_direct_gap_with_spin_orbit_eV": 2.36}, "structure": {"cell": {"a": 12.908, "b": 4.622, "c": 8.391, "beta": 103.46}, "sites": [["K", "2a", 0, 0, 0], ["P", "2b", 0, 0.4402, 0.5], ["I", "4c", 0.1273, 0.108, 0.4091], ["I", "4c", 0.138, 0.502, 0.8163]], "relaxed_in": "r²SCAN+rVV10", "starting_structure": "a calculated one from the Alexandria database"}, "ground_state": {"method": "r²SCAN+rVV10", "program": "dft", "energy_above_hull_meV_per_atom": 64, "band_gap_eV": 2.01, "band_gap_with_spin_orbit_eV": 1.87, "magnetic_order": "none"}, "notes_on_the_results": {"notes": ["The remaining notes are on the crystal's structure and ground state.", "The crystal's relaxation began in space group P1 with 6 atoms in the primitive cell, and ended within 0.03 Å of the higher symmetry of space group C2."]}, "run_times": {"this_property": ["HSE06 single point with band energies, 2 runs (6 atoms): 7 s (18 k-points, bands at 3 k-points) and 10 s (48 k-points, bands at 1 k-point) on 16 vCPUs (AMD EPYC).", "HSE06+SOC single point with band energies (6 atoms, 18 k-points, bands at 3 k-points): 2.4 min on 16 vCPUs (Intel Xeon).", "Together these used 42 vCPU-minutes."]}}